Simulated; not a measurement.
{"formula": "LaZn3Ti4O12", "space_group": "Im-3", "property": "relaxed structure and formation energy", "method": {"name": "r²SCAN+U (U = 1.4 eV on Ti)", "program": "dft", "known_error": "On oxides and halides with a U in our tests, it missed measured formation enthalpies by 0.03 eV per atom and volumes by 1% on average. Its competing phases and elements may have used any of our builds. Put on one zero, their energies agreed within 0.13 meV per atom in nine of ten, but about one magnetic run in fifty ended in another state."}, "notes": ["A learned potential took the relaxation's first steps, and DFT finished it. No distortion of lower symmetry was looked for, except any that an order of spins or orbitals brings, so the crystal may be unstable against one.", "The hull is built from a list of measured and predicted phases of these elements, in the same method. Most of those were relaxed by a learned potential and then loosely by DFT, which in a few left the potential's cell as it was.", "The energies of the metals with a U, and of O₂, F₂ and Cl₂, each have a shift that is fitted to measured formation enthalpies.", "The states at the Fermi level are averaged over about 0.1 eV.", "The formation energy is relative to double hcp La, hcp Zn, Ti's fitted energy and O₂'s fitted energy.", "Our list of phases has no other structure of this formula, so none was compared.", "r²SCAN+U can choose the wrong magnetic order, or give one to a crystal that really has none."], "caution": "Some of these results are doubtful; see the notes after them.", "structure": {"cell": {"a": 7.513}, "sites": [["La", "2a", 0, 0, 0], ["Zn", "6b", 0, 0.5, 0.5], ["Ti", "8c", 0.25, 0.25, 0.25], ["O", "24g", 0, 0.1827, 0.3005]], "relaxed_in": "r²SCAN+U (U = 1.4 eV on Ti)", "before_relaxation": {"source": "a calculated one from the Open Quantum Materials Database", "space_group": "Im-3", "cell": {"a": 7.514}, "sites": [["La", "2a", 0, 0, 0], ["Zn", "6b", 0, 0.5, 0.5], ["Ti", "8c", 0.25, 0.25, 0.25], ["O", "24g", 0, 0.1825, 0.2996]]}}, "values": {"formation_energy_eV_per_atom": -2.869, "energy_above_hull_meV_per_atom": 60, "band_gap_eV": 0.0, "states_at_fermi_level_per_eV_per_atom": 0.14, "unenhanced_sommerfeld_coefficient_mJ_per_K2_per_mol_of_atoms": 0.33, "density_g_per_cm3": 5.63, "volume_Å3_per_atom": 10.6, "magnetic_order": "ferromagnetic", "kind_of_order_is_decided_in_this_method": true, "net_moment_μB_per_formula_unit": 1.0, "dimensions_of_bonding": 3, "is_polar": false, "nearest_neighbours_Å": {"Ti–O": 1.98, "Zn–O": 2.03, "La–O": 2.64}, "neighbours": {"La": "12 O at 2.64 Å [LaO₁₂ icosahedron]", "Zn": "4 O at 2.03 Å [ZnO₄ square, angles 85 to 95°]", "Ti": "6 O at 1.98 Å [TiO₆ octahedron]", "O": "2 Ti at 1.98 Å, 1 Zn at 2.03 Å and 1 La at 2.64 Å"}, "shortest_distances_of_other_pairs_Å": {"La–Ti": 3.25, "Zn–Ti": 3.25, "La–Zn": 3.76, "Zn–Zn": 3.76, "Ti–Ti": 3.76}, "lowest_mixture_of_other_formulas": [{"formula": "Zn2Ti3O8", "space_group": "P4_332", "share_of_atoms": 0.65, "formation_energy_eV_per_atom": -2.825, "structure_is_from": "the Materials Project"}, {"formula": "La2Ti2O7", "space_group": "P2_1", "share_of_atoms": 0.275, "formation_energy_eV_per_atom": -3.661, "structure_is_from": "the Materials Project"}, {"formula": "ZnO", "space_group": "P6_3mc", "share_of_atoms": 0.05, "formation_energy_eV_per_atom": -1.71, "structure_is_from": "the Materials Project"}, {"formula": "Zn", "share_of_atoms": 0.025}], "energy_above_that_mixture_meV_per_atom": 60}, "notes_on_the_results": {"notes": ["Through its 12 O, La shares faces with 8 Ti, and edges with 6 Zn. Through its 4 O, Zn shares edges with 2 La, and corners with 8 Ti. Through its 6 O, Ti shares faces with 2 La, and corners with 6 Zn and 6 Ti (Ti–O–Ti 143°).", "The Ti ions lie on a symmetry axis and, by a rough count from the net moment, may have their d level partly filled, and no run started from a Jahn–Teller distortion that alternates from ion to ion. So r²SCAN+U could have missed a gap that needs such a distortion, or an order of the orbitals or charges.", "Occupations of the d shells' natural orbitals, out of 1 for each spin, with U = 1.4 eV on Ti: Ti, majority 0.35, 0.28 × 2, 0.18 × 2 and minority 0.27 × 2, 0.15, 0.14 × 2.", "The electrons with a U may settle in several states, and this is the lowest that a search found in this cell.", "Its Fermi level lies about 0.8 eV above a gap of about 2.1 eV, with 1 electron between them for every 20 atoms.", "The crystal comes out as a metal with its U, which suits insulators: a U favours moments, and an order of charges or orbitals that would open a gap can be missed."]}, "run_times": {"relaxation_and_ground_state": ["The learned potential PET-MAD, first guess at the structure, which DFT may not use (20 atoms): 15 s on 4 vCPUs (Intel Xeon).", "r²SCAN+U single point, 5 runs (20 atoms): from 8 s (5×5×5 k-mesh, light settings) to 32 s (4×4×4 k-mesh, spin-polarised) on 4 vCPUs (AMD EPYC), summing to 77 s.", "r²SCAN+U single point, 5 runs (spin-polarised): from 11 s to 2.6 min (both of those: 40 atoms, 108 k-points, light settings) on 16 vCPUs, summing to 3.5 min.", "r²SCAN+U search for the lowest filling of the orbitals, 2 runs (20 atoms, 3×3×3 k-mesh, spin-polarised, light settings): 8 s to 4.5 min each on 4 vCPUs (AMD EPYC).", "r²SCAN+U relaxation, 4 runs (spin-polarised): from 18 s (20 atoms, 6×6×6 k-mesh, 5 steps) to 5.0 min (40 atoms, 256 k-points, 10 steps) on 16 vCPUs, summing to 10 min.", "r²SCAN+U single point, 2 runs (20 atoms, 3×3×3 k-mesh, spin-polarised, light settings): 8 to 9 s each on 4 vCPUs (AMD EPYC).", "r²SCAN+U single point with band energies, 2 runs (20 atoms, 8×8×8 k-mesh, spin-polarised): 11 s (bands at 2 k-points) and 19 s (bands at 64 k-points) on 16 vCPUs.", "Together these used 4.2 vCPU-hours."]}}